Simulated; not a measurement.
{"formula": "CaAgSb", "space_group": "P6_3mc", "property": "lattice thermal conductivity", "of": {"temperature_K": 300}, "method": {"name": "the phonons' Boltzmann equation with three-phonon, four-phonon and isotope scattering, and wave-like tunnelling between branches, on forces from r²SCAN+rVV10", "program": "The DFT code, phono3py 4.13 and FourPhonon 1.3, with our own scripts for the force constants", "known_error": "In our test of r²SCAN near 300 K on 7 crystals with such strongly damped phonons, it was typically a factor of 1.4 from the measured value, and mostly too low."}, "notes": ["The crystal is taken as perfectly ordered, and any mixing of its elements on one kind of site, as in a solid solution, would usually lower the conductivity, and greatly if their masses differ widely.", "The conductivity is a mean over directions, for the perfect lattice as it is at 0 K, whether or not that survives to this temperature.", "The force constants were fitted to the forces in 124 randomly displaced supercells, with Born charges found by perturbation theory with r²SCAN.", "The strongest bonds set the cubic forces' share, which says little of a loosely held atom.", "The carriers' medians are weighted by the heat that each mode carries, and that of the free path needn't be the product of the other two. These medians follow whichever modes still carry the heat, so more scattering can raise them.", "Branches are counted from the lowest at each wavevector.", "The phonons' mesh has 2,025 wavevectors, and a listed mode's share of the heat is that of all its equivalent wavevectors together. The modes nearest Γ also stand for the longer waves that the mesh misses, so their shares, and those of the lowest frequencies, depend on the mesh. The four-phonon rates are sampled at random, so the lifetime and share of a mode that is scattered mostly that way can be far off.", "Tunnelling between branches is in the conductivity, and is left out of the shares of the heat and of the medians.", "Wavevectors q are in the reciprocal axes of the conventional cell.", "The values leave out spin–orbit coupling.", "The remaining notes are on the crystal's structure and ground state.", "With spin–orbit coupling a gap in r²SCAN+rVV10 is usually too narrow, so it needn't be nearer the real one than the gap without."], "caution": "Some of these results are doubtful; see the notes after them.", "values": {"conductivity_W_per_m_K": 1.4, "conductivity_by_axis_W_per_m_K": {"a": 1.4, "b": 1.4, "c": 1.5}, "isotopically_pure_conductivity_W_per_m_K": 1.4, "conductivity_in_100_nm_grains_W_per_m_K": 1.0, "conductivity_by_axis_within_one_100_nm_grain_W_per_m_K": {"a": 0.92, "b": 0.92, "c": 1.3}, "frequency_below_which_heat_is_carried_in_100_nm_grains_cm-1": {"50%": 51, "90%": 175}, "percent_of_heat_by_the_lowest_three_branches_in_100_nm_grains": 62, "lattice_thermal_diffusivity_mm2_per_s": 0.87, "isochoric_heat_capacity_MJ_per_m3_K": 1.63, "heat_carriers": {"median_free_path_nm": 19, "median_speed_km_per_s": 2.0, "median_lifetime_ps": 9.2, "percent_of_heat_capacity_that_carries_half_the_heat": 0.64}, "frequency_below_which_heat_is_carried_cm-1": {"50%": 39, "90%": 165}, "percent_of_heat_by_frequency_cm-1": {"0 to 20": 21, "20 to 40": 32, "40 to 60": 19, "60 to 80": 9, "80 to 100": 2, "100 to 120": 1, "120 to 140": 2, "140 to 160": 2, "160 to 180": 5, "180 to 200": 5, "over 200": 1}, "percent_of_heat_by_branch": {"1": 21, "2": 18, "3": 33, "4": 5, "5": 2, "6": 1, "7 to 18": 19}, "modes_that_carry_the_most_heat": [{"branch": 3, "at": "q = (1/15, 0, 0)", "equivalent_wavevectors": 6, "frequency_cm-1": 23, "speed_km_per_s": 4.2, "lifetime_ps": 45, "percent_of_heat": 9.4}, {"branch": 1, "at": "q = (1/15, 0, 0)", "equivalent_wavevectors": 6, "frequency_cm-1": 11, "speed_km_per_s": 2.0, "lifetime_ps": 140, "percent_of_heat": 6.7}, {"branch": 2, "at": "q = (1/15, 0, 1/9)", "equivalent_wavevectors": 12, "frequency_cm-1": 16, "speed_km_per_s": 2.2, "lifetime_ps": 40, "percent_of_heat": 3.9}, {"branch": 3, "at": "q = (1/15, 0, 1/9)", "equivalent_wavevectors": 12, "frequency_cm-1": 30, "speed_km_per_s": 3.9, "lifetime_ps": 12, "percent_of_heat": 3.6}, {"branch": 2, "at": "q = (1/15, 0, 0)", "equivalent_wavevectors": 6, "frequency_cm-1": 13, "speed_km_per_s": 2.4, "lifetime_ps": 42, "percent_of_heat": 2.8}, {"branch": 1, "at": "q = (1/15, 0, 1/9)", "equivalent_wavevectors": 12, "frequency_cm-1": 16, "speed_km_per_s": 2.1, "lifetime_ps": 31, "percent_of_heat": 2.7}, {"branch": 3, "at": "q = (1/15, 1/15, 1/9)", "equivalent_wavevectors": 12, "frequency_cm-1": 43, "speed_km_per_s": 3.7, "lifetime_ps": 12, "percent_of_heat": 2.6}, {"branch": 3, "at": "q = (1/15, 1/15, 0)", "equivalent_wavevectors": 6, "frequency_cm-1": 39, "speed_km_per_s": 3.8, "lifetime_ps": 20, "percent_of_heat": 2.5}], "heat_capacity_weighted_anharmonic_linewidth_percent_of_frequency": 5.3, "that_linewidth_without_four_phonon_scattering_percent": 2.8, "cubic_forces_at_classical_thermal_displacements_percent_of_harmonic": 22, "four_phonon_percent_of_heat_carrying_phonons_scattering": 18, "tunnelling_percent_of_conductivity": 7}, "measured": ["Measured on CaAgSb (Pnma): thermal conductivity 0.59 W/(m K) (polycrystal, 98% dense, 300 K, less the electrons' part, laser flash with Dulong-Petit heat capacity)."], "structure": {"cell": {"a": 4.718, "c": 7.642}, "sites": [["Ca", "2a", 0, 0, 0], ["Ag", "2b", "1/3", "2/3", 0.1928], ["Sb", "2b", "1/3", "2/3", 0.7847]], "relaxed_in": "r²SCAN+rVV10", "starting_structure": "a calculated one from the Open Quantum Materials Database"}, "ground_state": {"method": "r²SCAN+rVV10", "program": "dft", "energy_above_hull_meV_per_atom": 6, "magnetic_order": "none"}, "notes_on_the_results": {"notes": ["The conductivity would be 28% higher without four-phonon scattering, and 1% higher in the relaxation-time approximation.", "Our own correction for the longest sound waves, which phono3py's mesh samples poorly, gives 13% of the conductivity.", "The grains' walls are taken to scatter every phonon. The conductivity in grains includes 0.10 W/(m K) of tunnelling, which was calculated again with the walls' scattering added to the modes' widths. The values by axis within one grain include tunnelling.", "Tunnelling isn't calculated again for the mean values without four-phonon scattering and with one isotope of each element, but is held at 0.10 W/(m K).", "By the fitted force constants, the lowest optical mode at Γ is 68 cm⁻¹, moving the atoms mostly along c, with 100% of its kinetic energy on Ag; and the lowest mode of the waves that double the cell, at M, is 45 cm⁻¹, moving the atoms mostly perpendicular to c, with 52% of its kinetic energy on Ag, 37% on Sb and 11% on Ca. A mode can be low because its atoms are heavy, so these shares needn't show which atom is held most loosely.", "At 300 K its phonons are strongly damped. Heat then also shifts their frequencies, which is left out, and can change the value by a third or more.", "A separate calculation of its harmonic spectrum, by frozen waves, found no imaginary mode at its own wavevectors.", "The remaining notes are on the crystal's structure and ground state.", "The crystal lies 6 meV per atom above another structure of this formula, one built by analogy with a form of CaAgAs, in space group P-62m.", "In r²SCAN+rVV10, a gap as narrow as this crystal's is often half the real one, or less."]}, "run_times": {"this_property": ["Drawing of randomly displaced supercells: 1 s on 4 vCPUs (AMD EPYC).", "r²SCAN+rVV10 single point, 128 runs: from 8 s (18 atoms, 3×3×3 k-mesh) to 51 s (30 atoms, 60 k-points) on 16 vCPUs, summing to 43 min.", "r²SCAN DFPT permittivity and Born charges with their ground state (6 atoms, 196 k-points, 2,025-point k-mesh for the density and further k-points of its own for the field's response): 3.0 min on 4 vCPUs (AMD EPYC).", "phono3py and FourPhonon, phonon Boltzmann transport with three-phonon scattering and randomly sampled four-phonon processes, after a fit of force constants to given forces (6 atoms, 2,025 three-phonon q-points): 2.3 min on 16 vCPUs (Intel Xeon).", "Together these used 12 vCPU-hours."]}}